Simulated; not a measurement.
{"formula": "Y3Pd20P6", "space_group": "Fm-3m", "property": "optical response and colour of a metal", "method": {"name": "r²SCAN", "program": "dft", "known_error": "In our tests on 21 metals, its reflectance near 633 nm missed the measured one by 4 percentage points in the median, but by 19 to 28 in copper, TiN and AuAl₂, and in an earlier test by 38 in VN."}, "notes": ["The spectrum is that of independent particles, without local fields or spin–orbit coupling. The free electrons' damping isn't calculated, but taken as 0.1 eV. The transitions between bands are smeared by 0.1 eV, and their lifetimes, which would smooth peaks and dips, are left out.", "A reflectance is a flat surface's at normal incidence, and the colour is that of its mirror reflection in daylight. They and ε are means over polarisations. The film is free-standing and has that mean ε, and the sunlight is AM1.5G. The sphere is far smaller than the wavelength, and a value for a range is a mean over photon energy.", "The lowest plasmon is taken as the first energy at which ε₁ rises through zero with an ε₂ under 2, or under 5 if that zero is sharp. The strongest peak of energy loss can lie far higher. Over 8 eV ε₁ often grazes zero, so the plasmon can be many eV wide, and another zero could have counted. Its energy hasn't been tested against measurement."], "structure": {"cell": {"a": 12.187}, "sites": [["Y", "4a", 0, 0, 0], ["Y", "8c", 0.25, 0.25, 0.25], ["Pd", "32f", 0.3846, 0.3846, 0.3846], ["Pd", "48h", 0, 0.1729, 0.1729], ["P", "24e", 0.2627, 0, 0]], "relaxed_in": "r²SCAN", "starting_structure": "a calculated one from the Materials Cloud three-dimensional crystals database, as copied in the data set Massive Atomic Diversity"}, "values": {"unscreened_plasma_energy_of_free_electrons_eV": 2.82, "lowest_plasmon_eV": 16.53, "interband_onset_eV": null, "reflectance_percent": {"450 nm": 41, "550 nm": 45, "633 nm": 51, "650 nm": 51}, "permittivity_at_633_nm": {"ε1": -1.7, "ε2": 14}, "interband_ε2": {"0.5 eV": 44, "0.75 eV": 48, "1 eV": 41, "1.25 eV": 26, "1.5 eV": 23, "2 eV": 14, "3 eV": 12, "5 eV": 6.8}, "plasmonic_quality_−ε1/ε2_at_633_nm": 0.12, "colour_CIELAB": {"L*": 73, "a*": 3, "b*": 6, "C*": 7}, "sunlight_absorbed_by_an_opaque_piece_percent": 45, "daylight_through_a_10_nm_film_percent": 35, "absorption_of_a_small_sphere_in_water_um2_per_um3": {"400 to 700 nm": 19, "700 to 1350 nm": 6.0}, "mean_interband_ε2_from_800_to_2500_nm": 36}, "ground_state": {"method": "r²SCAN", "program": "dft", "energy_above_hull_meV_per_atom": 0, "magnetic_order": "none"}, "notes_on_the_results": {"notes": ["The DFT code found the electrons' ground state again for the spectrum, with its own PAW datasets, at the structure that an earlier build had relaxed. The spectrum's ε₁ includes, at each photon energy, the part from the empty bands above those that are summed, and from the atoms' cores where their datasets allow that.", "The mean ε₁ first rises through zero at 0.64 eV, but with an ε₂ of 46 that is too damped to count as a plasmon. The lowest zero that is sharp, or has little loss, is the plasmon at 16.53 eV.", "Up to 8 eV, the mean ε₂ of the transitions between bands has a local peak of 6.3 at 6.4 eV. It is already over 1 at 0.3 eV, the lowest energy that is looked at, so no onset is given. A clear window, in which it stays under 1 just above the plasmon, is looked for only where the plasmon lies under 5 eV.", "The absorption of a small sphere of it in water has no strong, clear peak between 0.5 and 5 eV, but rises to 58 μm² per μm³ by 5 eV. The sphere's plasmon needs ε₁ near −3.5 and a small ε₂."]}, "run_times": {"this_property": ["r²SCAN single point with independent-particle optics (29 atoms, 5×5×5 k-mesh, 252 empty bands, k·p interpolation between the k-points): 1.8 min on 16 vCPUs (Intel Xeon)."]}}